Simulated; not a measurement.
{"step": "AlH2(N(CH3)3)* → AlH2* + N(CH3)3*", "face": "W(110)", "about": "Part of a network of reactions for the thermal atomic layer deposition of W on itself. The slab was cut from the crystal at rev-vdW-DF2's lattice (a = 3.172 Å), and is 6.7 Å thick, with its lowest 50% of atoms held. In rev-vdW-DF2's tests of this slab with Cl, CO and an adatom, a finer k-mesh than the energies' moved an energy of adsorption by up to 0.04 eV (2.1%), a wider cell (where the site was the same) by 0.010 eV (0.5%), and more held layers by 0.02 eV (0.8%), where the percentages are of those energies' mean size.", "method": "Plane-wave PAW DFT in our DFT code. rev-vdW-DF2 made the structures and vibrations, from starts that learned potentials proposed, and r²SCAN+rVV10, optB88-vdW and RPBE are single points on those structures. optB88-vdW is close kin to rev-vdW-DF2, so their agreement shows little, and RPBE has no dispersion, so it binds large fragments too weakly. A star marks what is adsorbed. Each fragment is alone in its cell on a clean face, where a film that grows is crowded and rough. Energies are electronic, with no zero-point energy unless they say so. The slab is W64, with its lowest 32 atoms held, in a cell of 1.14 nm² by 30 Å, with a dipole correction. Its k-mesh is 3×3 for structures and 3×3 for energies, which are extrapolated from a Gaussian smearing of 0.2 eV. Each energy had a search for lower electronic states. rev-vdW-DF2's also tested for a magnet, and the other methods have spin only where it found one. Wavenumbers are with the slab held still, so by the reduced mass the stretch of a bond to one of its atoms is too low, by up to about half where that atom is much the lighter. Reactants and products are each at their lowest found, and apart, from runs that aren't among those timed here. Atoms count as bonded within 1.22 times the sum of their covalent radii plus 0.1 Å, and hollows of different stacking aren't told apart.", "search": "The learned potential PET-MAD began 18 scans and 40 guesses with the bonds half made, and refined the lowest, which it also tried at 24 other places. Another learned potential climbed from 32 copies of the lowest tops. DFT tried 2 of the lowest paths, and a lower one may exist. Moves between sites and conformers are taken to be faster than the step. One calculator jumped between all these structures, which is the likely cause of any warning on its trajectory's energy.", "known_errors": ["Against 15 barriers of small molecules on Ru, Rh, Ir and NiAl, derived from measurements (three are those of functionals that match molecular beams, one of them RPBE), the mean absolute error was 0.41 eV (46% of the mean size) in rev-vdW-DF2, 0.50 (55%) in r²SCAN+rVV10, 0.35 (39%) in optB88-vdW and 0.16 (18%) in RPBE. On average rev-vdW-DF2 put the 7 from the gas 0.56 eV (77%) too low, the 5 splittings on the surface 0.29 eV (31%) too low and the 3 recombinations 0.28 eV (22%) too high. In rev-vdW-DF2, 29 differences between them of over 0.2 eV (0.87 on average) were 58% off, and 86% had the right sign. So rev-vdW-DF2 missed our pass mark (0.2 eV and 25%, with differences under 50% off and 85% right in sign). RPBE met it. Trends between faces are barely tested. No measured case had a halogen, a precursor or a large ligand, or was on Mo or a silicide.", "In all 26 whole reactions that were checked against tabulated enthalpies (of metal halides, carbonyls and RuO₄), all four methods put the way from the gaseous precursor to the film too far uphill, by a mean 1.6 to 1.9 eV a molecule (47% to 57% of the mean size). Their spread doesn't show this error, and how it's shared among the steps is unknown.", "A random 162 steps were searched again on PET-MAD alone, about three times as hard and from another seed. In rev-vdW-DF2 its top was over 0.1 eV lower (about 14% of a typical barrier) in 24, and that much higher in 11. Only 10 of the lower ones were converged saddles that lead to the products, and those were at most 0.5 eV lower.", "As a test of the program alone, VASP made r²SCAN+rVV10 single points on the same structures for 1099 steps of smaller fragments without spin. Its barriers differed from our DFT code's by a mean 0.004 eV (0.6% of their mean size), and by at most 0.03."], "outcome": "The top is a saddle that was converged on DFT's forces, with a negative curvature along its mode. DFT relaxations from its two sides gave the structures before and after it. Those could stop at 0.05 eV/Å, so either may be a shelf and no true minimum.", "top_above_the_reactants_eV": {"rev-vdW-DF2": 1.14, "r²SCAN+rVV10": 1.31, "optB88-vdW": 1.08, "RPBE": 1.16, "range": "0.23 eV, 20% of their mean size (0.23 eV without RPBE)"}, "reaction_energy_eV": {"rev-vdW-DF2": 0.47, "r²SCAN+rVV10": 0.56, "optB88-vdW": 0.43, "RPBE": 0.78, "range": "0.35 eV, 62% of their mean size (0.13 eV without RPBE)", "signs": "agree"}, "rates": {"about": "By transition-state theory, at kT/h over the highest in free energy of the top and the two sides, with no tunnelling, diffusion or count of equivalent paths. Where two fragments meet, a constant is per site, and is to be multiplied by both coverages. The adsorbate's atoms vibrate harmonically on a rigid slab, with imaginary modes and those under 50 cm⁻¹ raised to that, which understates the entropy of what is loosely bound.", "°C": [200, 300, 400], "forward": {"rev-vdW-DF2_zero_point_change_to_the_top_eV": -0.09, "rev-vdW-DF2_prefactor_over_the_top_at_300_°C_per_s": "1.8e+13", "log10_rate_constant_per_s": {"rev-vdW-DF2": [2.0, 4.0, 5.5], "r²SCAN+rVV10": [0.2, 2.5, 4.2], "optB88-vdW": [2.6, 4.5, 5.9], "RPBE": [1.7, 3.8, 5.3], "range": [2.4, 2.0, 1.7], "range_without_RPBE": [2.4, 2.0, 1.7]}}, "backward": {"rev-vdW-DF2_zero_point_change_to_the_top_eV": -0.03, "rev-vdW-DF2_prefactor_over_the_top_at_300_°C_per_s": "9.5e+12", "log10_rate_constant_per_s": {"rev-vdW-DF2": [6.1, 7.3, 8.2], "r²SCAN+rVV10": [5.3, 6.6, 7.6], "optB88-vdW": [6.4, 7.5, 8.4], "RPBE": [9.1, 9.8, 10.3], "range": [3.8, 3.2, 2.7], "range_without_RPBE": [1.1, 0.9, 0.8]}}}, "in_rev-vdW-DF2": {"apart": {"AlH2(N(CH3)3)*": "Al to 4 W; H to 1 W (×2)", "AlH2*": "Al to 4 W; H to 1 W", "N(CH3)3*": "N to 1 W"}, "along_the_path": {"before": {"eV_against_the_top_on_the_structures_mesh": -1.11, "parting_Al1–N6_Å": 2.0, "bonded": "Al to 3 W; H to 1 W (×2)"}, "top": {"eV_against_the_top_on_the_structures_mesh": 0.0, "parting_Al1–N6_Å": 3.23, "bonded": "Al to 4 W; H to 1 W"}, "after": {"eV_against_the_top_on_the_structures_mesh": -0.13, "parting_Al1–N6_Å": 3.58, "bonded": "Al to 3 W; N to 1 W; H to 1 W"}}, "at_the_top": {"bonds_to_the_slab_Å": {"Al1–W(s)": [2.62, 2.65, 3.01, 3.07], "H16–W(s)": [1.82]}, "own_bonds_Å": {"C2–N6": 1.46, "N6–C7": 1.46, "N6–C11": 1.47, "Al1–H15": 1.59, "Al1–H16": 1.79}, "bader_charge_e": 0.25, "bader_charges_e": {"Al1": 1.55, "C2": 0.31, "N6": -0.97, "C7": 0.32, "C11": 0.32}, "work_function_eV": {"clean": 5.02, "with_it": 4.41}, "d_band_centre_of_the_bonded_atoms_when_clean_eV": 0.0, "largest_move_of_a_slab_atom_Å": 0.08, "wavenumbers_cm-1": "49i 45 59 65 79 131 142 201 270 282 308 312 336 395 414 426 477 523 814 1007 1015 1028 1060 1082 1107 1160 1243 1249 1352 1388 1397 1415 1426 1433 1443 1451 1456 1558 1860 2737 2841 2851 2858 2960 2979 2994 3024 3032", "structure_Å": "Al1 0.00 0.00 2.10; C2 2.85 -3.28 3.14; H3 3.08 -3.91 4.03; H4 2.36 -3.97 2.41; H5 3.79 -2.90 2.72; N6 1.94 -2.19 3.46; C7 0.73 -2.73 4.09; H8 0.98 -3.32 5.00; H9 0.05 -1.92 4.36; H10 0.22 -3.40 3.38; C11 2.62 -1.22 4.33; H12 3.48 -0.80 3.80; H13 1.92 -0.41 4.59; H14 2.97 -1.70 5.27; H15 -0.06 0.31 3.66; H16 -1.05 -1.43 1.88; W(s) -1.85 1.31 0.03; W(s) -0.97 -1.33 0.06; W(s) 0.91 1.33 0.00; W(s) 1.81 -1.27 0.06"}}, "run_times": ["a search for a fragment's poses with the learned potential PET-MAD (80 atoms): 497 s on 16 vCPUs (AMD EPYC).", "a search for a step's saddles with the learned potential PET-MAD (80 atoms): 1,448 s on 16 vCPUs (Intel Xeon).", "rev-vdW-DF2 search for a saddle and its ends in our DFT code, with the learned potential PET-MAD choosing the steps, 2 runs (80 atoms): 1,078 to 3,472 s each on 16 vCPUs (AMD EPYC, Intel Xeon).", "rev-vdW-DF2 relaxation of a slab in our DFT code (64 atoms): 78 s on 16 vCPUs (Intel Xeon).", "rev-vdW-DF2 single point on a slab in our DFT code, with a search for lower electronic states, 3 runs (64 to 80 atoms): 45 to 855 s each on 16 vCPUs (AMD EPYC, Intel Xeon).", "r²SCAN+rVV10 single point on a slab in our DFT code, with a search for lower electronic states, 2 runs (64 to 80 atoms): 330 to 464 s each on 16 vCPUs (Intel Xeon).", "optB88-vdW single point on a slab in our DFT code, with a search for lower electronic states, 2 runs (64 to 80 atoms): 65 to 94 s each on 16 vCPUs (AMD EPYC).", "RPBE single point on a slab in our DFT code, with a search for lower electronic states, 2 runs (64 to 80 atoms): 63 to 104 s each on 16 vCPUs (AMD EPYC, Intel Xeon).", "searches for saddles and their ends with a learned potential, and not DFT (80 atoms): 21 s on one shared H100.", "rev-vdW-DF2 force constants of an adsorbate by finite differences in our DFT code, 3 runs (80 atoms): 2,062 to 2,946 s each on 16 vCPUs (AMD EPYC, Intel Xeon)."]}